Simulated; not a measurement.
{"formula": "MgHfCl6", "space_group": "P-31c", "property": "relaxed structure and formation energy", "method": {"name": "r²SCAN+rVV10", "program": "dft", "known_error": "On layered crystals in our tests, it missed measured formation enthalpies by 0.08 eV per atom and volumes by 1.9% on average. Its competing phases and elements may have used any of our builds. Put on one zero, their energies agreed within 0.13 meV per atom in nine of ten, but about one magnetic run in fifty ended in another state."}, "notes": ["The values with spin–orbit coupling rest on a further run, with no atom moved. All the others leave it out.", "The hull is built from a list of measured and predicted phases of these elements, in the same method. Most of those were relaxed by a learned potential and then loosely by DFT, which in a few left the potential's cell as it was.", "In our tests the cohesive energies of 22 transition metals missed by 0.4 eV per atom on average, and a compound carries its elements' errors in proportion.", "Through its 6 Cl, Mg shares edges with 3 Hf. Through its 6 Cl, Hf shares edges with 3 Mg.", "The formation energy is relative to hcp Mg, hcp Hf and Cl₂ molecules.", "Our list of phases has no other structure of this formula, so none was compared.", "The gap of a halide in r²SCAN+rVV10 is typically 25 to 35% too narrow, by our tests."], "structure": {"cell": {"a": 6.299, "c": 11.703}, "sites": [["Mg", "2a", 0, 0, 0.25], ["Hf", "2c", "1/3", "2/3", 0.25], ["Cl", "12i", 0.0238, 0.3383, 0.1298]], "relaxed_in": "r²SCAN+rVV10", "before_relaxation": {"source": "a calculated one, made by putting other elements into a structure from the Materials Project or the Crystallography Open Database and relaxing it with the learned potential PET-OMat", "space_group": "P-31c", "cell": {"a": 6.425, "c": 13.462}, "sites": [["Mg", "2a", 0, 0, 0.25], ["Hf", "2c", "1/3", "2/3", 0.25], ["Cl", "12i", 0.035, 0.3403, 0.1442]]}}, "values": {"formation_energy_eV_per_atom": -2.209, "energy_above_hull_meV_per_atom": 0, "cohesive_energy_eV_per_atom": 4.26, "band_gap_eV": 4.52, "gap_is_direct": false, "least_direct_gap_eV": 4.57, "density_g_per_cm3": 3.43, "volume_Å3_per_atom": 25.14, "magnetic_order": "none", "formation_energy_with_spin_orbit_eV_per_atom": -2.207, "band_gap_with_spin_orbit_eV": 4.43, "least_direct_gap_with_spin_orbit_eV": 4.5, "dimensions_of_bonding": 2, "is_polar": false, "nearest_neighbours_Å": {"Hf–Cl": 2.45, "Mg–Cl": 2.49}, "neighbours": {"Mg": "6 Cl at 2.49 Å [MgCl₆ octahedron, angles 85 to 93°]", "Hf": "6 Cl at 2.45 Å [HfCl₆ octahedron, angles 86 to 93°]", "Cl": "1 Hf at 2.45 Å and 1 Mg at 2.49 Å"}, "shortest_distances_of_other_pairs_Å": {"Mg–Hf": 3.64}, "lowest_mixture_of_other_formulas": [{"formula": "HfCl4", "space_group": "P2/c", "share_of_atoms": 0.625, "formation_energy_eV_per_atom": -2.168, "structure_is_from": "the Materials Project"}, {"formula": "MgCl2", "space_group": "R-3m", "share_of_atoms": 0.375, "formation_energy_eV_per_atom": -2.229, "structure_is_from": "the Materials Project"}], "energy_above_that_mixture_meV_per_atom": -17}, "notes_on_the_results": {"notes": ["DFT reaches this structure both by itself and after a learned potential has taken the relaxation's first steps. No distortion of lower symmetry was looked for, except any that an order of spins or orbitals brings, so the crystal may be unstable against one.", "The strongest bonds, judged by their lengths, form layers, and the shortest contact between those is Cl–Cl at 3.67 Å.", "No moments survive from a start with parallel spins.", "The band gap is indirect, from a point near k = (0.1, 0, 0) to K. The least direct gap lies at Γ. Here k is in the reciprocal axes of the conventional cell."]}, "run_times": {"relaxation_and_ground_state": ["The learned potential PET-MAD, first guess at the structure, which DFT may not use (16 atoms): 18 s on 4 vCPUs (AMD EPYC).", "r²SCAN+rVV10 single point, 3 runs (16 atoms, 32 k-points): from 8 s to 26 s (both of those: spin-polarised) on 4 vCPUs, summing to 50 s.", "r²SCAN+rVV10 relaxation, 4 runs (16 atoms): from 7 s (32 k-points, 5 steps) to 24 s (18 k-points, 6 steps) on 4 vCPUs, summing to 74 s.", "r²SCAN+rVV10 single point with band energies, 2 runs (16 atoms, 32 k-points): 27 s (bands at 45 k-points) and 42 s (bands at 40 k-points) on 4 vCPUs (Intel Xeon).", "r²SCAN+rVV10+SOC single point with band energies (16 atoms, 32 k-points, bands at 11 k-points): 23 s on 4 vCPUs (Intel Xeon 6975P-C).", "Together these used 16 vCPU-minutes."]}}